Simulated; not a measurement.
{"formula": "SrGdCuSe3", "space_group": "Pnma", "property": "effective masses", "method": {"name": "r²SCAN+rVV10 without spin–orbit coupling or phonons, as the bare bands' conductivity masses, averaged over each edge's carriers at 300 K", "program": "The DFT code and BoltzTraP2 26.3.1", "known_error": "We have no test on magnets, whose masses depend strongly on the functional."}, "notes": ["A carrier's mass is the harmonic mean over directions.", "The distance to the next band is the least at one k-point, among the states within 0.1 eV of the edge.", "Spin–orbit coupling on its heavy atoms can change the masses markedly.", "The moments are held in their order, which a real crystal may have lost at 300 K. Another order, even of nearly the same energy, can halve or double a heavy mass.", "The remaining notes are on the crystal's structure and ground state.", "The gap in r²SCAN+rVV10 is typically 20 to 30% too narrow, by our tests.", "r²SCAN+rVV10 can choose the wrong magnetic order, or give one to a crystal that really has none."], "caution": "The crystal's structure or ground state is in some doubt; see the notes after the results.", "structure": {"cell": {"a": 10.679, "b": 4.086, "c": 13.452}, "sites": [["Sr", "4c", 0.2278, 0.25, 0.0001], ["Gd", "4c", 0.4848, 0.25, 0.2429], ["Cu", "4c", 0.2623, 0.25, 0.7217], ["Se", "4c", 0.0874, 0.25, 0.6054], ["Se", "4c", 0.2383, 0.25, 0.328], ["Se", "4c", 0.4474, 0.25, 0.6144]], "relaxed_in": "r²SCAN+rVV10", "starting_structure": "a calculated one from the Materials Project"}, "values": {"electron_mass_mₑ": 0.65, "electron_masses_by_direction_mₑ": {"along b": 0.34, "along c": 1.1, "along a": 1.3}, "electron_density_of_states_mass_mₑ": 0.78, "effective_density_of_conduction_states_at_300_K_per_cm3": 1.7e+19, "conduction_bottom_at": "Γ", "distance_to_the_next_conduction_band_of_its_spin_eV": 0.18, "hole_mass_mₑ": 0.93, "hole_masses_by_direction_mₑ": {"along b": 0.5, "along a": 1.4, "along c": 2.1}, "hole_density_of_states_mass_mₑ": 1.1, "effective_density_of_valence_states_at_300_K_per_cm3": 2.9e+19, "valence_top_at": "Γ", "distance_to_the_next_valence_band_of_its_spin_eV": 0.01}, "ground_state": {"method": "r²SCAN+rVV10", "program": "dft", "energy_above_hull_meV_per_atom": 0, "magnetic_order": "antiferromagnetic", "kind_of_order_is_decided_in_this_method": false}, "notes_on_the_results": {"notes": ["The remaining notes are on the crystal's structure and ground state.", "The magnetic order is undecided, since the lowest states are too close to rank with confidence.", "The gap depends on the order: in r²SCAN+rVV10 and on the same k-points, another state, with a net moment of 3.5 μB per formula unit, has a gap that is 0.12 eV narrower."]}, "run_times": {"this_property": ["r²SCAN+rVV10 single point with band energies, 8 runs (24 atoms, 72 k-points, spin-polarised): from 72 s (bands at 28 k-points) to 5.5 min (bands at 160 k-points) on 16 vCPUs (AMD EPYC), summing to 29 min.", "BoltzTraP2, band interpolation and Boltzmann transport (24 atoms, 18 bands, 296 irreducible k-points): 15 s on 4 vCPUs (AMD EPYC).", "Together these used 7.8 vCPU-hours."]}}